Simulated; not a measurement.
{"formula": "CaGaAl", "space_group": "Pnma", "property": "orbital make-up of the electronic states", "method": {"name": "r²SCAN, with Löwdin's projections of the states", "program": "our DFT code", "known_error": "In our tests on 61 crystals, our DFT code and VASP agreed within 0.05 eV on a centre and 1 point on a share nine times in ten, but another choice of orbitals often changes a share by 10 to 60% of itself, and typically moves a centre by 0.1 eV, or by 0.3 for an early metal's d and 0.7 for a metal's p."}, "notes": ["Our DFT code projects the states on free atoms' orbitals, made orthogonal by Löwdin's method, and our own script averages over energy, so counts and shares are approximate.", "A shell's centre is the mean energy of the middle 80% of its filled states, over all its element's atoms, and its marks are the means around their 10% and 90% points. Its count includes its share of the bonds, so a formally empty shell has one too.", "Energies are from the Fermi level, and states are counted down to −17 eV. A shell may have gaps between its marks, so its centre is a mean and needn't be a level. Weight in a distant band can pull a mark far out, and the centre too.", "Densities of states are of both spins, and are converged to about 5%, except beside narrow peaks and in dips. Those at the Fermi level are averaged over about 0.1 eV, so beside a steep edge they take in its tail.", "The rest of the states lies in shells that aren't named, such as most elements' outer s, or in no orbital, as between the atoms. Most metals' empty p shells aren't projected on, so their neighbours' counts and shares take in part of that weight.", "The empty d shell of Ca is projected on for the shares, and not for the counts.", "The d shell of Ca is wide enough to take in part of the neighbours' states, so its weight at the Fermi level can be too high."], "values": {"filled_shells": {"Ga 4s": {"electrons_per_atom": 1.2, "centre_eV": -6.89, "lower_mark_eV": -9.0, "upper_mark_eV": -2.9}, "Ga 4p": {"electrons_per_atom": 2.8, "centre_eV": -2.76, "lower_mark_eV": -6.1, "upper_mark_eV": -0.8}, "Al 3p": {"electrons_per_atom": 2.3, "centre_eV": -3.26, "lower_mark_eV": -7.6, "upper_mark_eV": -1.0}}, "states_at_the_fermi_level_per_eV_per_atom": 0.24, "mean_states_per_eV_per_atom_in_ranges_from_the_fermi_level": {"−1.5 to 0 eV": 0.33, "−0.3 to 0 eV": 0.18, "0 to 0.3 eV": 0.37, "0 to 1.5 eV": 0.49}, "shares_at_the_fermi_level_percent": {"Ca 3d": 34, "Ga 4p": 25, "Al 3p": 19, "Ga 4s": 6, "the rest": 15}, "states_at_the_fermi_level_per_eV_per_atom_of_its_element": {"Ca 3d": 0.25, "Ga 4s": 0.043, "Ga 4p": 0.18, "Al 3p": 0.14}}, "structure": {"cell": {"a": 7.392, "b": 4.494, "c": 7.751}, "sites": [["Ca", "4c", 0.0056, 0.25, 0.1991], ["Ga", "4c", 0.2995, 0.25, 0.9056], ["Al", "4c", 0.1738, 0.25, 0.5829]], "relaxed_in": "r²SCAN", "starting_structure": "a calculated one from the Alexandria database"}, "ground_state": {"method": "r²SCAN", "program": "our DFT code", "energy_above_hull_meV_per_atom": 0, "magnetic_order": "none"}, "notes_on_the_results": {"notes": ["Within 1.5 eV of the Fermi level the density of states, per eV and atom and averaged over about 0.1 eV, is highest (0.57) at +0.50 eV. Within 1.5 eV of the Fermi level it is lowest (0.18) at −0.20 eV."]}, "run_times": {"this_property": ["Our DFT code, r²SCAN single point with density of states, 2 runs (12 atoms, 200 k-points, 1,215-point k-mesh for the density of states): 23 to 25 s each on 16 vCPUs (AMD EPYC).", "Of these, the runs added for the analysis of the shells (methods run: r²SCAN) used 6.1 vCPU-minutes.", "Of these, the runs added for the analysis of the Fermi level (methods run: r²SCAN) used 6.7 vCPU-minutes.", "A calculation may also rest on runs that weren't added for it."]}}